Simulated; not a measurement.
{"material": "amorphous Ge₄₀Se₃₈Te₂₂", "nominal_atomic_percent": {"Ge": 40.0, "Se": 38.0, "Te": 22.0}, "how_its_cells_were_made": "A learned potential (a NEP) cooled 6 melts of about 100 atoms (starting temperature 1200 K) at 0.7 K/ps, under 0.3 GPa, and another, PET-MAD, annealed them. VASP, in r²SCAN+rVV10 without spin, then relaxed each glass's atoms and volume at 0 K. The melts were cooled under a load, which was chosen to bring six trial glasses near their measured densities. So fast a quench leaves more disorder than a real glass has, and the composition may really crystallise or unmix.", "cell": "Number 3 of 6. One cell's values scatter about the glass's.", "atoms_in_the_cell": {"Ge": 40, "Se": 38, "Te": 22}, "structure": {"method": "A learned potential's quench, last relaxed in r²SCAN+rVV10 by our DFT code.", "cubic_cell_side_angstrom": 14.346, "positions_angstrom": {"Ge": [[8.3, 10.21, 10.42], [2.5, 11.41, 0.04], [11.24, 9.37, 8.13], [11.2, 12.09, 5.14], [8.89, 13.51, 0.35], [9.34, 8.02, 14.03], [5.28, 2.77, 8.84], [7.49, 8.78, 6.32], [11.69, 5.27, 1.97], [6.22, 1.64, 0.74], [4.49, 12.61, 4.76], [9.69, 11.28, 14.1], [4.12, 9.92, 7.09], [1.7, 4.77, 4.55], [7.35, 1.1, 11.72], [0.43, 11.27, 6.45], [4.97, 3.61, 12.4], [12.58, 1.77, 9.23], [3.96, 7.42, 4.43], [3.35, 13.52, 8.14], [1.3, 8.16, 0.12], [12.27, 1.0, 13.78], [2.82, 5.27, 9.83], [11.93, 8.74, 5.76], [13.67, 5.75, 8.76], [0.32, 2.68, 1.7], [13.5, 10.97, 13.49], [10.73, 8.45, 1.85], [10.27, 1.26, 5.68], [5.07, 9.08, 10.36], [8.86, 2.84, 8.85], [3.62, 4.22, 1.19], [12.84, 3.33, 13.09], [0.3, 7.63, 10.35], [0.67, 9.18, 8.33], [1.64, 2.12, 8.76], [7.42, 5.79, 3.32], [0.76, 0.32, 12.28], [8.93, 6.7, 9.12], [7.72, 0.14, 4.38]], "Se": [[7.36, 3.03, 13.12], [5.38, 0.48, 4.56], [10.08, 1.21, 0.39], [13.26, 10.46, 4.6], [8.44, 6.48, 6.87], [5.2, 5.04, 9.55], [9.94, 5.38, 3.54], [11.13, 7.5, 9.6], [6.23, 11.29, 10.37], [8.8, 2.25, 4.06], [10.78, 2.96, 7.41], [2.41, 6.94, 11.43], [11.54, 10.68, 1.15], [5.71, 11.64, 6.55], [7.1, 13.49, 13.04], [7.64, 7.91, 10.84], [12.79, 3.79, 10.76], [2.61, 9.2, 5.44], [3.56, 2.09, 7.33], [8.88, 13.83, 6.44], [3.95, 1.99, 14.09], [2.14, 3.2, 10.8], [1.71, 5.91, 7.89], [2.28, 2.71, 3.05], [12.64, 14.12, 11.81], [0.63, 10.41, 1.22], [14.17, 2.77, 7.48], [12.86, 7.37, 2.19], [9.12, 10.47, 8.17], [5.42, 8.14, 7.88], [9.22, 0.93, 10.24], [0.59, 4.02, 14.1], [7.08, 2.74, 7.31], [8.91, 4.65, 10.36], [12.78, 3.39, 2.98], [1.25, 14.22, 9.42], [5.25, 1.06, 10.53], [7.83, 9.91, 0.21]], "Te": [[3.56, 13.38, 1.31], [4.25, 5.2, 5.62], [2.32, 6.69, 2.58], [10.98, 4.92, 13.84], [5.3, 6.12, 13.7], [1.51, 12.08, 12.1], [13.37, 8.38, 12.57], [9.78, 9.17, 4.3], [10.34, 11.26, 11.59], [7.78, 5.98, 0.63], [8.35, 12.61, 2.75], [13.28, 6.62, 6.03], [14.27, 0.15, 0.93], [2.8, 10.8, 9.15], [6.18, 8.49, 3.69], [12.46, 0.25, 4.72], [3.86, 9.3, 13.87], [12.72, 13.0, 7.33], [2.13, 13.46, 5.57], [13.04, 10.84, 9.41], [4.63, 11.12, 2.66], [5.78, 3.57, 2.7]]}}, "density": {"method": "The volume that VASP's r²SCAN+rVV10 gave after the learned potential's quench.", "known_error": "It was about 4% under the measured density in 32 chalcogenide glasses and films.", "g_per_cm3": 4.9}, "thermal_conductivity": {"method": "Calculated by the harmonic theory of Allen and Feldman, in r²SCAN+rVV10 without spin, by our plane-wave PAW DFT code. That relaxed the cell's atoms again at its volume, to 0.003 eV/Å, and found its force constants by perturbation theory, at 300 eV and Γ. They were interpolated to 4×4×4 wavevectors, with the long-ranged forces of the Born charges. A mode's diffusivity sums its couplings to the others by the heat flux, and we gave that sum's delta function a Gaussian's standard deviation of 0.36 meV, which is four spacings of the lower half of the modes. The modes have Bose–Einstein statistics, and the structure is frozen at every temperature. Anharmonicity, the long free paths of sound waves, any electrons' heat and a film's interfaces are left out.", "known_error": "It usually reads low, and it failed its check on changes. For about 35 chalcogenide glasses and films at room temperature, it gave a median of about 0.75 of the measured value, and 0.6 to 1.15 for eight in ten. Most bulk selenides read about 0.7, as did Ge₂Sb₂Te₅, the best-measured film, while one laboratory's films and two Te-rich glasses mostly read high. It followed the changes among bulk Ge–Ga–Se glasses, but among like tellurides it did worse than assuming none. Other temperatures are unchecked, and many such glasses soften or crystallise below 600 K.", "at_300_k_w_per_m_k": 0.16, "along_x_y_and_z_at_300_k_w_per_m_k": [0.169, 0.167, 0.145], "by_temperature_w_per_m_k": {"100 K": 0.146, "150 K": 0.154, "200 K": 0.158, "250 K": 0.159, "300 K": 0.16, "400 K": 0.161, "500 K": 0.162, "600 K": 0.162}}, "dielectric_response": {"method": "Perturbation theory in r²SCAN+rVV10 by our DFT code, on one shifted k-point, with the ions' part from the harmonic modes at Γ. One soft mode can dominate that part in a cell.", "known_error": "These weren't checked against measurements, and defect levels in a quenched cell's gap can inflate them. In 99 chalcogenide cells the electronic constant was a median 6% above that of a method in VASP, and the static one 9%. In this cell, the program warned that the k-points may be too few for this response.", "electronic_dielectric_constant": 12.8, "static_dielectric_constant": 24.3, "mean_born_charges_e": {"Ge": 2.38, "Se": -1.7, "Te": -1.38}}, "run_times": ["r²SCAN+rVV10 relaxation, perturbation theory with a field and Allen–Feldman sums in our DFT code (100 atoms): 979 s on 16 vCPUs (AMD EPYC)."]}